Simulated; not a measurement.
{"formula": "TmVO4", "space_group": "I4_1/amd", "property": "electric field gradients and quadrupole couplings", "method": {"name": "r²SCAN", "program": "our DFT code", "known_error": "In our tests on 74 crystals, 83 quadrupole couplings of various elements lay typically 10% from the measured ones, and within 25% four times in five, though small ones can be far off."}, "notes": ["The gradients are for atoms at rest. Vzz is the tensor's principal value of largest size. A coupling is the size of eQVzz/h, for the isotope's tabulated quadrupole moment Q (Stone, IAEA, INDC(NDS)-0833, 2021).", "Any hyperfine field from the 4f moments of Tm is left out.", "The remaining notes are on the crystal's structure and ground state.", "Tm is calculated as trivalent, with its 4f electrons held in the core, so their moment and levels are left out. Its PAW file is pslibrary's, regenerated with an added f projector that was set by agreement with VASP.", "Tm's empty 4f level may really lie below the conduction band, and narrow the gap.", "The gap in r²SCAN is usually too narrow, unless a real 4f level lies inside it."], "values": {"sites": {"Tm": {"Vzz_1e21_V_per_m2": null}, "V": {"Vzz_1e21_V_per_m2": -4.05, "asymmetry": 0.0, "Vzz_axis": "along c", "isotope": "51V", "quadrupole_coupling_size_MHz": 5.1, "highest_NQR_line_MHz": 1.09}, "O": {"Vzz_1e21_V_per_m2": 1.94, "asymmetry": 0.78, "isotope": "17O", "quadrupole_coupling_size_MHz": 1.2, "highest_NQR_line_MHz": 0.329}}}, "structure": {"origin_choice": 2, "cell": {"a": 7.026, "c": 6.214}, "sites": [["Tm", "4a", 0, 0.75, 0.125], ["V", "4b", 0, 0.25, 0.375], ["O", "16h", 0, 0.0639, 0.199]], "relaxed_in": "r²SCAN", "starting_structure": "a calculated one from the Materials Project"}, "ground_state": {"method": "r²SCAN", "program": "our DFT code", "energy_above_hull_meV_per_atom": 0, "magnetic_order_without_4f_moments": "none"}, "notes_on_the_results": {"notes": ["In 10²¹ V/m², Vzz comes out as +12.1 (asymmetry 0.00) at Tm. That isn't given as a value, since the 4f electrons are frozen as a round shell, which leaves out their own gradient.", "By Löwdin's projections, V's d orbitals hold 3.27 electrons, and dxy + dx²−y² − (dxz + dyz)/2 − dz² is 0.00, with z along the axis of Vzz. These counts move charge from anions to cations, so they compare only between sites with like neighbours, and to about 0.03 electron. A positive imbalance makes Vzz more positive, but uneven p orbitals, which aren't counted, often outweigh it."]}, "run_times": {"this_property": ["Our DFT code, r²SCAN single point with electric field gradients (12 atoms, 256 k-points): 6 s on 4 vCPUs (AMD EPYC).", "Our DFT code, r²SCAN single point (12 atoms, 256 k-points): 13 s on 4 vCPUs (AMD EPYC).", "Together these used 76 vCPU-seconds."]}}